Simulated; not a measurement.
{"formula": "Hf3CoIn", "space_group": "P2_1/m", "property": "plasma frequency and Fermi velocity", "method": {"name": "r²SCAN", "program": "The DFT code and BoltzTraP2 26.3.1", "known_error": "In our tests on 28 metals, its plasma frequencies missed the measured ones by 13% in the median and were mostly too high, most of all in the magnets Fe and FeSn, at 1.7 and 2.6 times the measured."}, "notes": ["BoltzTraP2 interpolated the bands from 278 irreducible k-points. The sums over the Fermi surface are at 300 K, without spin–orbit coupling. The plasma frequency is Drude's, unscreened. All electrons are taken to have one mean free path λ, which isn't calculated. Correlations that make electrons heavier are left out.", "The remaining notes are on the crystal's structure and ground state.", "r²SCAN puts the magnetic metals Cr, Fe and Co too low in energy beside many of their compounds, so one that has been made can seem unstable, most of all where that element is among its competing phases."], "values": {"plasma_frequency_eV": 2.93, "rms_fermi_velocity_1e5_m_per_s": 3.05, "resistivity_times_mean_free_path_1e-16_ohm_m2": 19.0, "lowest_plasma_frequency_eV": 1.72, "highest_plasma_frequency_eV": 4.01, "resistivity_times_mean_free_path_along_best_axis_1e-16_ohm_m2": 10.6, "resistivity_times_mean_free_path_along_worst_axis_1e-16_ohm_m2": 50.3}, "structure": {"cell": {"a": 7.26, "b": 3.328, "c": 8.403, "beta": 102.15}, "sites": [["Hf", "2e", 0.1189, 0.25, 0.143], ["Hf", "2e", 0.6787, 0.25, 0.0874], ["Hf", "2e", 0.8156, 0.25, 0.4877], ["Co", "2e", 0.1124, 0.25, 0.7227], ["In", "2e", 0.5283, 0.25, 0.7057]], "relaxed_in": "r²SCAN", "starting_structure": "a calculated one from the Alexandria database"}, "ground_state": {"method": "r²SCAN", "program": "dft", "energy_above_hull_meV_per_atom": 110, "magnetic_order": "none"}, "notes_on_the_results": {"notes": ["The plasma frequency is 4.01 eV along b, 2.58 at 6° from the normal to the ab plane and 1.72 at 6° from a, with a root mean square of 2.93. On their own k-mesh, these sums have 0.70 states per eV and atom at the Fermi level.", "The resistivity times λ is 10.6 × 10⁻¹⁶ Ω m² along b, 22.9 at 4° from the normal to the ab plane and 50.3 at 4° from a, with a harmonic mean of 19.0."]}, "run_times": {"this_property": ["r²SCAN single point with band energies, 3 runs (10 atoms, 240 k-points): from 16 s (bands at 105 k-points) to 23 s (bands at 320 k-points) on 16 vCPUs, summing to 56 s.", "BoltzTraP2, band interpolation and Boltzmann transport, 2 runs (10 atoms): 4 s (9 bands, 105 irreducible k-points) and 4 s (10 bands, 278 irreducible k-points) on 4 vCPUs (AMD EPYC).", "Together these used 15 vCPU-minutes."]}}